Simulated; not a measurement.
{"formula": "SrAg2SiSe2S2", "space_group": "C2", "property": "orbital make-up of the electronic states", "method": {"name": "r²SCAN, with Löwdin's projections of the states", "program": "our DFT code", "known_error": "In our tests on 61 crystals, our DFT code and VASP agreed within 0.05 eV on a centre and 1 point on a share nine times in ten, but another choice of orbitals often changes a share by 10 to 60% of itself, and typically moves a centre by 0.1 eV, or by 0.3 for an early metal's d and 0.7 for a metal's p."}, "notes": ["Our DFT code projects the states on free atoms' orbitals, made orthogonal by Löwdin's method, and our own script averages over energy, so counts and shares are approximate.", "A shell's centre is the mean energy of the middle 80% of its filled states, over all its element's atoms, and its marks are the means around their 10% and 90% points. Its count includes its share of the bonds, so a formally empty shell has one too.", "Energies are from the valence-band top, and states are counted down to −12 eV, or −17 for Si 3p, Se 4p and S 3p. A shell may have gaps between its marks, so its centre is a mean and needn't be a level. Weight in a distant band can pull a mark far out, and the centre too.", "The shares of the highest filled and the lowest empty state are means over any states that are degenerate with them. Those within 0.3 eV can differ, since a flatter band nearby can outweigh that state.", "The empty d shell of Sr is projected on for the shares, and not for the counts.", "The d shell of Sr is wide enough to take in part of the neighbours' states, so its weight in the filled states can be too high.", "These states are calculated without spin–orbit coupling, which would split Se 4p.", "The remaining notes are on the crystal's structure and ground state.", "r²SCAN puts Cu's and Ag's filled d levels too high, so such a compound's gap is typically 0.6 to 1.1 eV too narrow, and can close."], "caution": "Some of these results are doubtful; see the notes after them.", "values": {"filled_shells": {"Ag 4d": {"electrons_per_atom": 9.8, "centre_eV": -4.42, "lower_mark_eV": -5.6, "upper_mark_eV": -2.8}, "Si 3p": {"electrons_per_atom": 2.2, "centre_eV": null, "lower_mark_eV": null, "upper_mark_eV": -3.6}, "Se 4p": {"electrons_per_atom": 4.8, "centre_eV": -3.69, "lower_mark_eV": -6.3, "upper_mark_eV": -1.7}, "S 3p": {"electrons_per_atom": 4.9, "centre_eV": -4.11, "lower_mark_eV": -6.7, "upper_mark_eV": -1.9}}, "shares_within_0.3_eV_of_the_valence_band_top_percent": {"Se 4p": 42, "S 3p": 28, "Ag 4d": 25, "Si 3p": 1, "the rest": 4}, "shares_within_0.3_eV_of_the_conduction_band_bottom_percent": {"Se 4p": 8, "S 3p": 6, "Ag 4d": 5, "Sr 4d": 3, "the rest": 79}, "shares_of_the_highest_filled_state_percent": {"Se 4p": 43, "S 3p": 29, "Ag 4d": 25, "the rest": 2}, "shares_of_the_lowest_empty_state_percent": {"Se 4p": 5, "Ag 4d": 5, "S 3p": 4, "Sr 4d": 2, "the rest": 84}}, "structure": {"cell": {"a": 10.352, "b": 6.9, "c": 7.039, "beta": 131.32}, "sites": [["Ag", "4c", 0.1958, 0, 0.6815], ["Sr", "2a", 0, 1.0045, 0], ["Si", "2b", 0, 0.4922, 0.5], ["Se", "4c", 0.1583, 0.6876, 0.849], ["S", "4c", 0.1621, 0.3183, 0.4833]], "relaxed_in": "r²SCAN", "starting_structure": "a calculated one from the Open Quantum Materials Database"}, "ground_state": {"method": "r²SCAN", "program": "our DFT code", "energy_above_hull_meV_per_atom": 22, "magnetic_order": "none"}, "notes_on_the_results": {"notes": ["Part of Si 3p lies far down, among the s bands, which pull its lower mark down to −14.1 eV, and can pull its centre too, which comes out at −7.91 eV, so neither is given as a value.", "The rest of the states lies in shells that aren't named, such as most elements' outer s, or in no orbital, as between the atoms. At the conduction-band bottom it is so large that the named shells are a poor description. Most metals' empty p shells aren't projected on, so their neighbours' counts and shares take in part of that weight."]}, "run_times": {"this_property": ["Our DFT code, r²SCAN single point with density of states, 2 runs (8 atoms, 6×6×6 k-mesh, 11×11×11 k-mesh for the density of states): 37 to 49 s each on 16 vCPUs (AMD EPYC).", "Of these, the runs added for the analysis of the shells (methods run: r²SCAN) used 13 vCPU-minutes.", "Of these, the runs added for the analysis of the band edges (methods run: r²SCAN) used 9.9 vCPU-minutes.", "A calculation may also rest on runs that weren't added for it."]}}